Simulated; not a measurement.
{"fragment": "Ru(CH3C(O)CHC(CH2)O)(acac)", "formula": "RuC10H13O4", "abbreviations": {"acac": "acetylacetonate, C5H7O2"}, "face": "Ru(10-15)", "about": "Part of a network of reactions for the thermal atomic layer deposition of Ru on itself. The slab was cut from the crystal at rev-vdW-DF2's lattice (a = 2.711, c = 4.276 Å), and is 7.2 Å thick, with its lowest 50% of atoms held. It has narrow (0001) terraces, between steps of both close-packed sorts. In rev-vdW-DF2's tests of this slab with Cl, CO and an adatom, a finer k-mesh than the energies' moved an energy of adsorption by up to 0.01 eV (0.6%), a wider cell (where the site was the same) by 0.01 eV (0.6%), and more held layers by 0.13 eV (7.0%), where the percentages are of those energies' mean size.", "method": "Plane-wave PAW DFT. rev-vdW-DF2 made the structures and vibrations, from starts that learned potentials proposed, and r²SCAN+rVV10, optB88-vdW and RPBE are single points on those structures. optB88-vdW is close kin to rev-vdW-DF2, so their agreement shows little, and RPBE has no dispersion, so it binds large fragments too weakly. A star marks what is adsorbed. Each fragment is alone in its cell on a clean face, where a film that grows is crowded and rough. Energies are electronic, with no zero-point energy unless they say so. The slab is Ru100, with its lowest 50 atoms held, in a cell of 1.69 nm² by 25 Å, with a dipole correction. Its k-mesh is 2×2 shifted for structures and 2×2 shifted for energies, which are extrapolated from a Gaussian smearing of 0.2 eV. Each energy had a search for lower electronic states. rev-vdW-DF2's also tested for a magnet, and the other methods have spin only where it found one. Free molecules and solids were relaxed in rev-vdW-DF2 too, in cells and meshes of their own, and each method has one cutoff for them and the slab. Atoms count as bonded within 1.22 times the sum of their covalent radii plus 0.1 Å, and hollows of different stacking aren't told apart. Wavenumbers are with the slab held still, so by the reduced mass the stretch of a bond to one of its atoms is too low, by up to about half where that atom is much the lighter.", "search": "The learned potential PET-MAD relaxed 112 starts, which were made by docking it at random sites. It then tried 96 changes to the lowest. Another learned potential relaxed 144 more starts. DFT relaxed 4 of the proposed structures.", "known_errors": ["Against 9 binding energies of H, O and small molecules on Ru, Rh and Ir, derived from measurements, the mean absolute error was 0.33 eV (29% of the mean size) in rev-vdW-DF2, 0.49 (43%) in r²SCAN+rVV10, 0.33 (29%) in optB88-vdW and 0.29 (25%) in RPBE. In rev-vdW-DF2, all of them were too strong. RPBE's error is mostly that of NH₃ and two alkanes, which it binds too weakly or not at all. In rev-vdW-DF2, 7 differences between them of over 0.2 eV (0.61 on average) were 25% off, and 100% had the right sign. So rev-vdW-DF2 missed our pass mark (0.2 eV and 25%, with differences under 50% off and 85% right in sign). Trends between faces are barely tested. No measured case had a halogen, a precursor or a large ligand, or was on Mo or a compound.", "In all 26 whole reactions that were checked against tabulated enthalpies (of metal halides, carbonyls and RuO₄), all four methods put the way from the gaseous precursor to the film too far uphill, by a mean 1.6 to 1.9 eV a molecule (47% to 57% of the mean size). Their spread doesn't show this error, and how it's shared among the steps is unknown.", "A random 75 early fragments were searched again, about three times as hard and from another seed. In rev-vdW-DF2 that found a state over 0.1 eV lower (3% of a mean formation energy) in 6 of them, by at most 0.8 eV. The larger ones among them had had about 50 to 65 starts on PET-MAD, where later ones have 112."], "first_starts_that_became_something_else_on_PET-MAD": {"Ru(CH3C(O)CHC(CH2)O)* + acac*": 1, "RuH(CH3C(O)CC(CH2)O)(CH3C(O)CC(CH3)O)* + H*": 1, "RuH(CH3C(O)CHC(CH)O)(acac)*": 1, "RuH(CH3C(O)CHC(C)O)(acac)* + H*": 1, "others": 2}, "formation_energy_eV": {"reaction": "Ru(solid) + 10 CH4(g) + 4 H2O(g) → Ru(CH3C(O)CHC(CH2)O)(acac)* + 17.5 H2(g)", "rev-vdW-DF2": 6.84, "r²SCAN+rVV10": 7.49, "optB88-vdW": 6.55, "RPBE": 11.61, "range": "5.06 eV, 62% of their mean size (0.94 eV without RPBE)", "signs": "agree"}, "in_rev-vdW-DF2": {"bonded": "Ru to 5 Ru; C to 1 Ru (×6); O to 1 Ru (×3)", "bonds_to_the_slab_Å": {"Ru1–Ru(s)": [2.47, 2.55, 2.59, 2.68, 2.69], "C2–Ru(s)": [2.17], "C5–Ru(s)": [2.52], "C7–Ru(s)": [2.2], "C9–Ru(s)": [2.54], "O14–Ru(s)": [2.1], "O20–Ru(s)": [2.15], "C21–Ru(s)": [2.22], "C23–Ru(s)": [2.28], "O28–Ru(s)": [1.96]}, "own_bonds_Å": {"C2–C5": 1.46, "Ru1–O6": 2.01, "C5–O6": 1.32, "C5–C7": 1.46, "C7–C9": 1.46, "C9–C10": 1.51, "C9–O14": 1.3, "C15–C19": 1.5, "Ru1–O20": 2.13, "C19–O20": 1.33, "C19–C21": 1.41, "C21–C23": 1.45, "C23–C24": 1.51, "C23–O28": 1.35}, "bader_charge_e": -1.29, "bader_charges_e": {"Ru1": 0.45, "C2": -0.17, "C5": 0.62, "O6": -1.05, "C7": -0.16, "C9": 0.7, "C10": 0.01, "O14": -1.07, "C15": 0.01, "C19": 0.61, "O20": -1.06, "C21": -0.12, "C23": 0.51, "C24": 0.02, "O28": -1.0}, "work_function_eV": {"clean": 4.87, "with_it": 4.41}, "d_band_centre_of_the_bonded_atoms_when_clean_eV": -1.41, "largest_move_of_a_slab_atom_Å": 0.16, "wavenumbers_cm-1": "50 70 73 80 91 116 121 139 149 154 180 184 186 194 198 202 238 266 284 320 323 331 351 370 385 397 413 446 473 485 512 516 586 603 607 632 678 803 810 841 870 876 887 908 956 972 978 979 991 999 1017 1105 1149 1178 1201 1244 1297 1312 1334 1340 1343 1346 1390 1397 1403 1407 1412 1414 1418 1422 1454 2909 2912 2919 2964 2985 2988 2990 3018 3032 3039 3043 3069 3070", "poses_and_their_eV_above_it_on_the_structures_mesh": [["Ru to 5 Ru; C to 1 Ru (×6); O to 1 Ru (×3)", 0.0], ["Ru to 5 Ru; C to 1 Ru (×5); O to 1 Ru (×2)", 0.18], ["Ru to 5 Ru; C to 1 Ru (×3); O to 1 Ru (×4)", 0.58], ["Ru to 5 Ru; C to 1 Ru (×3); O to 1 Ru (×3); O to 2 Ru", 0.87]], "structure_Å": "Ru1 0.00 0.00 0.56; C2 2.86 0.17 2.04; H3 2.67 -0.76 2.58; H4 3.85 0.60 2.22; C5 1.73 1.11 2.11; O6 0.54 0.62 2.40; C7 2.00 2.53 1.95; H8 3.07 2.76 2.06; C9 1.19 3.73 2.08; C10 1.89 4.93 2.67; H11 1.97 4.78 3.76; H12 1.32 5.85 2.47; H13 2.91 5.05 2.28; O14 -0.10 3.81 1.89; C15 -2.53 1.26 2.46; H16 -2.03 1.87 1.68; H17 -1.82 1.22 3.30; H18 -3.45 1.76 2.78; C19 -2.78 -0.14 1.99; O20 -1.76 -0.80 1.47; C21 -4.02 -0.77 2.25; H22 -4.75 -0.16 2.78; C23 -4.37 -2.16 2.01; C24 -5.73 -2.62 2.49; H25 -6.49 -1.83 2.41; H26 -5.64 -2.94 3.54; H27 -6.06 -3.48 1.89; O28 -3.43 -3.14 1.97; Ru(s) -0.65 1.17 -1.51; Ru(s) 0.70 -1.34 -1.49; Ru(s) -1.97 -1.18 -0.63; Ru(s) 1.41 2.18 -0.14; Ru(s) 2.59 -0.22 -0.08; Ru(s) 0.10 4.53 -0.07; Ru(s) -4.55 -0.93 0.10; Ru(s) -3.21 -3.42 0.04"}, "run_times": ["a search for a fragment's poses with the learned potential PET-MAD (128 atoms): 2,101 s on 16 vCPUs (Intel Xeon).", "relaxations with a learned potential, and not DFT (128 atoms): 32 s on one shared H100.", "rev-vdW-DF2 relaxation of a slab, 5 runs (100 to 128 atoms): 60 to 1,492 s each on 16 vCPUs (AMD EPYC, Intel Xeon).", "rev-vdW-DF2 single point on a slab, with a search for lower electronic states, 3 runs (100 to 128 atoms): 44 to 722 s each on 16 vCPUs (AMD EPYC).", "r²SCAN+rVV10 single point on a slab, with a search for lower electronic states, 2 runs (100 to 128 atoms): 226 to 392 s each on 16 vCPUs (AMD EPYC).", "optB88-vdW single point on a slab, with a search for lower electronic states, 2 runs (100 to 128 atoms): 54 to 217 s each on 16 vCPUs (AMD EPYC, Intel Xeon).", "RPBE single point on a slab, with a search for lower electronic states, 2 runs (100 to 128 atoms): 59 to 199 s each on 16 vCPUs (Intel Xeon).", "rev-vdW-DF2 force constants of an adsorbate by finite differences in the DFT code, 5 runs (128 atoms): 1,665 to 3,795 s each on 16 vCPUs (AMD EPYC, Intel Xeon)."]}